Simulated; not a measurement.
{"formula": "Tl2CeUO6", "space_group": "Fm-3m", "property": "relaxed structure and formation energy", "method": {"name": "r²SCAN", "program": "dft", "known_error": "On compounds of Pa to Cm in our tests, with or without rVV10, it missed over 50 measured formation enthalpies by 0.07 to 0.08 eV per atom and 147 volumes by 2.2% on average. Its competing phases and elements may have used any of our builds. Put on one zero, their energies agreed within 0.13 meV per atom in nine of ten, but about one magnetic run in fifty ended in another state."}, "notes": ["A learned potential took the relaxation's first steps, and DFT finished it. No distortion of lower symmetry was looked for, except any that an order of spins or orbitals brings, so the crystal may be unstable against one.", "The values with spin–orbit coupling rest on a further run, with no atom moved. All the others leave it out. With Pa to Cm we haven't tested the coupling's effect on the formation energy against measurement, and it can differ much between functionals and between programs.", "The hull is built from a list of measured and predicted phases of these elements, in the same method. Most of those were relaxed by a learned potential and then loosely by DFT, which in a few left the potential's cell as it was.", "In our tests the cohesive energies of Th to Cm missed by up to 1 eV per atom.", "Without spin–orbit coupling, which lowers free atoms of Tl, Pb, Bi and Po, the cohesive energy is too high.", "The formation energy is relative to hcp Tl, fcc Ce, α-U and O₂ molecules.", "Our list of phases has no other structure of this formula, so none was compared.", "Uranium has no stable isotope, so this crystal is radioactive.", "Where empty 5f levels set the gap, that in r²SCAN can be far narrower than a hybrid functional's, and we haven't tested it against measurement.", "With spin–orbit coupling a gap in r²SCAN is usually too narrow, so it needn't be nearer the real one than the gap without."], "structure": {"cell": {"a": 8.7}, "sites": [["Tl", "8c", 0.25, 0.25, 0.25], ["Ce", "4a", 0, 0, 0], ["U", "4b", 0.5, 0.5, 0.5], ["O", "24e", 0.2599, 0, 0]], "relaxed_in": "r²SCAN", "before_relaxation": {"source": "a calculated one from the Alexandria database", "space_group": "Fm-3m", "cell": {"a": 8.765}, "sites": [["Tl", "8c", 0.25, 0.25, 0.25], ["Ce", "4a", 0, 0, 0], ["U", "4b", 0.5, 0.5, 0.5], ["O", "24e", 0.26, 0, 0]]}}, "values": {"formation_energy_eV_per_atom": -2.653, "energy_above_hull_meV_per_atom": 53, "cohesive_energy_eV_per_atom": 5.72, "band_gap_eV": 1.56, "gap_is_direct": true, "least_direct_gap_eV": 1.56, "density_g_per_cm3": 8.9, "volume_Å3_per_atom": 16.47, "magnetic_order": "none", "formation_energy_with_spin_orbit_eV_per_atom": -2.645, "band_gap_with_spin_orbit_eV": 1.39, "least_direct_gap_with_spin_orbit_eV": 1.39, "dimensions_of_bonding": 3, "is_polar": false, "nearest_neighbours_Å": {"U–O": 2.09, "Ce–O": 2.26, "Tl–O": 3.08}, "neighbours": {"Tl": "12 O at 3.08 Å [TlO₁₂ cuboctahedron]", "Ce": "6 O at 2.26 Å [CeO₆ octahedron]", "U": "6 O at 2.09 Å [UO₆ octahedron]", "O": "1 U at 2.09 Å, 1 Ce at 2.26 Å and 4 Tl at 3.08 Å"}, "shortest_distances_of_other_pairs_Å": {"Tl–Ce": 3.77, "Tl–U": 3.77}, "lowest_mixture_of_other_formulas": [{"formula": "Tl2UO4", "space_group": "Cmce", "share_of_atoms": 0.7, "formation_energy_eV_per_atom": -2.272, "structure_is_from": "our own calculations"}, {"formula": "CeO2", "space_group": "Fm-3m", "share_of_atoms": 0.3, "formation_energy_eV_per_atom": -3.718, "structure_is_from": "the Materials Project"}], "energy_above_that_mixture_meV_per_atom": 53}, "notes_on_the_results": {"notes": ["Through its 12 O, Tl shares faces with 6 Tl, 4 Ce and 4 U, and corners with 12 Tl. Through its 6 O, Ce shares faces with 8 Tl, and corners with 6 U. Through its 6 O, U shares faces with 8 Tl, and corners with 6 Ce.", "No moments survive from a start with parallel spins.", "The band gap is direct, at X."]}, "run_times": {"relaxation_and_ground_state": ["The learned potential PET-OMat, first guess at the structure, which DFT may not use (10 atoms): 6 s on 4 vCPUs (Intel Xeon).", "r²SCAN single point, 3 runs (10 atoms): from 8 s (6×6×6 k-mesh) to 13 s (4×4×4 k-mesh, spin-polarised) on 4 vCPUs (Intel Xeon), summing to 29 s.", "r²SCAN relaxation (10 atoms, 4×4×4 k-mesh, 4 steps): 14 s on 4 vCPUs (Intel Xeon).", "r²SCAN single point with band energies, 2 runs (10 atoms, 4×4×4 k-mesh): 9 s (bands at 12 k-points) and 11 s (bands at 32 k-points) on 4 vCPUs (Intel Xeon).", "r²SCAN+SOC single point with band energies (10 atoms, 4×4×4 k-mesh, bands at 8 k-points): 17 s on 4 vCPUs (Intel Xeon).", "r²SCAN+SOC single point with band energies (10 atoms, 4×4×4 k-mesh, with a search for the band edges over many further k-points): 9 s on 16 vCPUs (Intel Xeon).", "Together these used 8.1 vCPU-minutes."]}}